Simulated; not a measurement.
{"series": "Guests put into the same voids of amorphous TaC, in which only the guest changes", "guest": "Hf", "host": "amorphous TaC", "what": "One extra Hf atom, put in turn into each cell's roomiest void and the roomiest that lies 4.5 Å or more from that, and the lowest way that was found out of the place in which it comes to rest. That can be the site of a host atom, which it has pushed away. These are single hops, often uphill or with neighbours moving too, and not a path across the film.", "method": "Plane-wave PAW DFT in our DFT code, in neutral cells at the host's own lattice, with a Gaussian smearing of 0.1 eV and no vibrational terms. r²SCAN relaxed the atoms to about 0.025 eV/Å, and ran climbing-image elastic bands to 0.06, at the one k-point (¼, ¼, ¼) and without the program's default test that a top has only one unstable direction. Its energies are single points with a search for lower electronic states, on a shifted 2×2×2 mesh, with a smooth cutoff centred on 510 eV, and are extrapolated to no smearing. PBEsol and RPBE have the same structures, scaled to the host's volume in that functional, with no relaxation or search of their own, so a very low barrier can come out negative. They start from r²SCAN's state, or for a foreign guest from V to Ni afresh, with a moment on it.", "search": "The learned potential PET-MAD-S 1.6 let the guest fall, up to six times, to any lower state that it found within 2 Å or behind a barrier under 0.3 eV. It then pulled it in up to 16 directions until it rested in a well 2 Å or more away, and relaxed up to six of those paths. r²SCAN ran up to four of the lowest. From r²SCAN's start, another learned potential then made bands to up to 32 points around the guest, and r²SCAN ran up to three of the lowest. Where r²SCAN met a lower start, both searches proposed again from there, for up to six rounds in all. r²SCAN's lowest band from the last start that moves the guest 1.8 Å or more is given, with any that ends in a well preferred. In 1 of the voids a like guest's result pointed to a much lower path or site, so its path, or its whole structure with this guest in its place, was tried too, with more rounds from any lower start. ", "definitions": "The solution energy is the cell's with the guest, less the host's and that of an atom of the guest's element. Where the host relaxed to a lower state once the guest was taken out, that state is the reference (host_settled_by_eV). The barrier is the path's top over its start, and the top over the element is the sum of those two. Any settling of the glass along the path counts in its top and end. An element's reference is its crystal, relaxed in each functional: hexagonal close-packed Hf. A rate is (kT/h) exp(−barrier/kT), with that prefactor assumed, for a guest that is already at the start. It ignores the hop back, and so is no rate of diffusion. Neighbours lie within 0.45 Å of the sum of the two covalent radii. Charges and volumes are Bader's, and are null where the program warned of unstable basins at or beside the guest, and for Be, whose charges proved erratic. Moments are Hirshfeld's, and in a host that is otherwise no magnet a small one on the cell alone may be an artefact. atoms_near lists those within 3.6 Å of the guest, by their x, y and z from it in Å. band is at the one k-point, and gives each image's distance of the guest from its start in Å, and its energy in eV. Of the other bands, an unfinished one was usually stopped as too high, so its top is no saddle, and one to no well ends under 0.05 eV below its top. band's_warnings are the program's own codes. estimated_change_at_a_relaxed_volume_eV comes from the pressures and the bulk modulus, and isn't included in any value.", "lab_check": "This missed its check. It rests on three loose measurements of Cu's activation energy, with a mark of 25% on average. The last probably includes the energy of solution, and our mean top over the element is 58% under it. We found no value that we could use for amorphous Ta–N, Ta–Si–N, Ti–Si–N, W–N or a carbide. In 32 scored cases in metallic glasses the same barrier was on average 53% off, and too low in all. So these single hops' barriers and rates shouldn't be taken for those of long-range diffusion. No solution energy was checked.", "known_errors": "Sites differ, so in nitrides and carbides a case's mean solution energy has a standard error of about 0.24 eV (34% of its typical size), and its mean barrier one of 0.23 eV (18%). In other hosts those are 0.16 eV (26%) and 0.18 eV (16%). A missed path leaves a barrier too high, and a missed site leaves a solution energy too high and usually its barrier too low. A settling of the glass that no run exposed counts as binding, and leaves a solution energy too low. The later rounds of the search lowered the first round's top by over 0.1 eV in 161 of 791 voids. In 5% of hops the motion across the top is chiefly the host's, so the barrier of the guest's own step may differ. In 15 cases, a search twice as hard from another seed moved 90 solution energies by a mean of 0.24 eV (31% of their mean size): 22 down and 14 up by over 0.1 eV, and at worst by 2.0. It moved 88 barriers by a mean of 0.29 eV (22% of their mean size): 22 down and 24 up by over 0.1 eV, and at worst by 2.5. It moved those 15 cases' mean barriers by a mean of 0.16 eV (12% of their mean size). Going from the one k-point to the mesh moved 1309 barriers of voids and vacancies by a mean of 0.05 eV (5% of their mean size), and a 3×3×3 mesh then moved 16 voids' barriers by a mean of 0.02 eV (1% of their mean size). VASP's r²SCAN, on the same structures, differed from 23 barriers by a mean of 0.005 eV (0.5% of their mean size). The test of a top's order left 13 voids' barriers unchanged, 12 of them in metallic glasses. Three more, in trial cells of nitrides, gave no comparison, as the repeat found a lower start. No larger cell was tried.", "the_host": {"cells": "3 periodic cells with no surface, chosen from four or five for a low energy and no strong Bragg peak, though so small a cell can be partly ordered or demixed. Learned potentials quenched them from the melt (NEP89, under 1 GPa, at about 800 K/ps; PET-MAD-S 1.6 at about 400 K/ps). The learned PET-MAD-S 1.6 annealed each briefly and kept whichever of 440 or more local disturbances, swaps of unlike atoms among them, lowered it, and r²SCAN relaxed it to about zero stress. Such a glass can still settle further, and a deposited film can be more porous, less pure or crystalline.", "atoms_in_a_cell": {"C": 56, "Ta": 56}, "in_r²SCAN_without_spin": {"density_g_cm3": 13.17, "one_cell's_rough_bulk_modulus_GPa": 240, "states_at_the_Fermi_level_per_eV_and_atom": 0.29, "mean_Bader_charges_e": {"C": -1.66, "Ta": 1.66}}}, "over_the_voids": {"solution_energy_eV": {"count": 6, "mean": {"r²SCAN": -1.89, "PBEsol": -2.35, "RPBE": -1.73}, "r²SCAN's_range": [-3.2, -0.61], "r²SCAN's_standard_error": 0.43, "methods'_agreement_beyond_0.05_eV": {"on_each_member's_sign": {"agree": 6, "disagree": 0}, "on_each_pair's_order": {"agree": 15, "disagree": 0}}}, "barrier_eV": {"count": 6, "mean": {"r²SCAN": 1.95, "PBEsol": 1.93, "RPBE": 1.81}, "r²SCAN's_range": [1.13, 3.13], "r²SCAN's_standard_error": 0.28, "methods'_agreement_beyond_0.05_eV": {"on_each_member's_sign": {"agree": 6, "disagree": 0}, "on_each_pair's_order": {"agree": 13, "disagree": 1, "too_close_to_tell": 1}}}, "top_over_the_element_eV": {"count": 6, "mean": {"r²SCAN": 0.06, "PBEsol": -0.42, "RPBE": 0.08}, "r²SCAN's_range": [-1.52, 2.52], "r²SCAN's_standard_error": 0.61, "methods'_agreement_beyond_0.05_eV": {"on_each_member's_sign": {"agree": 5, "disagree": 1}, "on_each_pair's_order": {"agree": 15, "disagree": 0}}}}, "voids": [{"cell": 1, "took_the_site_of_a_host_atom": "Ta", "solution_energy_eV": {"r²SCAN": -2.4, "PBEsol": -2.97, "RPBE": -2.3}, "barrier_eV": {"r²SCAN": 2.18, "PBEsol": 2.16, "RPBE": 2.02}, "top_over_the_element_eV": {"r²SCAN": -0.22, "PBEsol": -0.81, "RPBE": -0.28}, "end_over_start_eV": {"r²SCAN": 1.32, "PBEsol": 1.4, "RPBE": 1.21}, "log10_of_the_hop's_rate_per_s": {"100 °C": {"r²SCAN": -16.6, "PBEsol": -16.3, "RPBE": -14.4, "spread": 2.2}, "400 °C": {"r²SCAN": -3.2, "PBEsol": -3.0, "RPBE": -2.0, "spread": 1.2}}, "in_r²SCAN": {"start's_distance_from_the_void_Å": 2.7, "at_the_start": {"neighbours": {"C": {"count": 5, "shortest_Å": 2.13, "mean_Å": 2.27}, "Ta": {"count": 9, "shortest_Å": 2.91, "mean_Å": 3.29}}, "charge_e": 1.85, "volume_Å³": 13.4, "moment_μB": 0.0, "atoms_near": "C 0.30 -1.79 1.12; C 1.04 -0.76 -1.75; C -2.07 0.07 0.69; C 0.48 1.34 1.81; C -2.38 -0.93 -0.31; Ta -1.46 2.23 1.16; Ta 1.59 -0.46 2.55; Ta 2.11 -2.20 0.00; Ta -1.29 -1.34 2.60; Ta 0.34 0.80 -3.12; Ta -2.77 1.15 -1.31; Ta -0.51 -3.54 -0.21"}, "host_atoms_displaced_over_1_Å_at_the_start": {"C": 1, "Ta": 1}, "rise_in_the_cell's_pressure_on_insertion_GPa": 1.62, "estimated_change_at_a_relaxed_volume_eV": {"solution_energy": -0.05, "barrier": -0.01}, "at_the_top": {"neighbours": {"C": {"count": 6, "shortest_Å": 2.18, "mean_Å": 2.27}, "Ta": {"count": 9, "shortest_Å": 2.89, "mean_Å": 3.38}}, "charge_e": 1.98, "volume_Å³": 12.4, "moment_μB": 0.0, "atoms_near": "C 2.03 0.36 0.71; C -0.80 0.11 2.04; C 0.08 1.60 -1.55; C -1.92 0.43 1.17; C -0.84 -1.60 -1.46; C -0.99 -2.17 -0.21; Ta -0.96 0.05 -2.73; Ta 2.55 1.49 -0.96; C -0.81 -1.18 2.83; Ta 1.15 0.69 2.88; Ta 0.12 -2.84 1.54; Ta 2.69 -1.58 1.41; C 1.71 -3.00 0.08; Ta -3.35 1.29 -0.04"}, "moving_most_across_the_top": "C, 2.2 Å from the guest", "at_the_end": {"neighbours": {"C": {"count": 6, "shortest_Å": 2.19, "mean_Å": 2.33}, "Ta": {"count": 10, "shortest_Å": 2.94, "mean_Å": 3.35}}, "charge_e": 1.95, "volume_Å³": 13.0, "moment_μB": 0.0}, "jump_Å": 2.15, "neighbours_left_behind": 7, "other_atoms_that_moved_over_1_Å": ["Ta 3.2", "C 1.5", "Ta 1.0"], "band": [[0.0, 0.0], [0.1, 0.29], [0.3, 0.36], [0.3, 0.71], [0.3, 1.03], [0.4, 1.13], [0.9, 1.79], [1.9, 1.97], [2.2, 2.08], [2.3, 1.46], [2.1, 1.23]], "moved_with_spin": false, "rise_in_the_cell's_pressure_from_start_to_top_GPa": 0.1}}, {"cell": 1, "doubts": ["Some of these results are doubtful; see the notes after them."], "solution_energy_eV": {"r²SCAN": -2.65, "PBEsol": -3.09, "RPBE": -2.42}, "barrier_eV": {"r²SCAN": 1.13, "PBEsol": 1.12, "RPBE": 1.08}, "top_over_the_element_eV": {"r²SCAN": -1.52, "PBEsol": -1.97, "RPBE": -1.35}, "end_over_start_eV": {"r²SCAN": 0.59, "PBEsol": 0.49, "RPBE": 0.51}, "log10_of_the_hop's_rate_per_s": {"100 °C": {"r²SCAN": -2.4, "PBEsol": -2.2, "RPBE": -1.6, "spread": 0.8}, "400 °C": {"r²SCAN": 4.7, "PBEsol": 4.8, "RPBE": 5.1, "spread": 0.4}}, "host_settled_by_eV": {"r²SCAN": 2.08}, "in_r²SCAN": {"start's_distance_from_the_void_Å": 2.3, "at_the_start": {"neighbours": {"C": {"count": 4, "shortest_Å": 2.13, "mean_Å": 2.22}, "Ta": {"count": 11, "shortest_Å": 2.91, "mean_Å": 3.22}}, "charge_e": 1.74, "volume_Å³": 13.1, "moment_μB": 0.0, "atoms_near": "C 1.14 -0.85 1.58; C 1.89 0.13 -1.19; C 0.15 2.15 -0.69; C -2.22 -0.26 -0.39; Ta -1.47 -1.12 -2.24; Ta 2.17 2.04 0.07; Ta -1.98 1.87 -1.28; Ta 2.73 -1.32 0.23; Ta -0.27 -0.40 3.09; Ta -0.56 2.81 1.29; Ta 0.93 1.42 -2.68; Ta -2.46 -2.23 0.52; C 1.42 2.33 2.06; C -1.19 0.91 -3.08; C -2.13 -1.29 2.36; Ta -3.07 0.58 1.46; Ta 1.61 -1.58 -2.68; C -1.43 -3.06 -1.05"}, "host_atoms_displaced_over_1_Å_at_the_start": {"C": 3, "Ta": 1}, "rise_in_the_cell's_pressure_on_insertion_GPa": 1.04, "estimated_change_at_a_relaxed_volume_eV": {"solution_energy": -0.02, "barrier": 0.01}, "at_the_top": {"neighbours": {"C": {"count": 5, "shortest_Å": 2.2, "mean_Å": 2.41}, "Ta": {"count": 12, "shortest_Å": 2.84, "mean_Å": 3.43}}, "charge_e": 1.89, "volume_Å³": 13.4, "moment_μB": 0.0, "atoms_near": "C 1.57 0.31 1.51; C -1.99 0.80 -0.68; C -1.49 -0.22 1.80; C -1.21 -1.98 -1.11; C 2.04 1.01 -1.42; Ta -1.32 -0.04 -2.51; Ta -2.46 -1.53 0.51; Ta 0.00 0.67 2.95; Ta 3.04 -0.32 -0.01; C 0.36 3.10 -0.88; C 0.81 -2.83 1.52; Ta -2.77 1.63 1.14; Ta 1.81 -0.63 -2.91"}, "moving_most_across_the_top": "the guest", "at_the_end": {"neighbours": {"C": {"count": 5, "shortest_Å": 2.26, "mean_Å": 2.34}, "Ta": {"count": 11, "shortest_Å": 2.88, "mean_Å": 3.22}}, "charge_e": 1.75, "volume_Å³": 12.6, "moment_μB": 0.0}, "jump_Å": 2.68, "neighbours_left_behind": 9, "other_atoms_that_moved_over_1_Å": [], "band": [[0.0, 0.0], [0.1, 0.18], [0.4, 0.51], [1.1, 1.15], [1.6, 0.95], [1.9, 0.93], [2.0, 0.88], [2.1, 0.74], [2.6, 0.59], [2.7, 0.52]], "other_bands'_tops_eV": ["1.27", "5.09 (unfinished)", "8.75 (unfinished)"], "moved_with_spin": false, "rise_in_the_cell's_pressure_from_start_to_top_GPa": -0.55}, "notes_on_the_results": {"doubts": ["The host settled by 2.1 eV around this guest, so its cell is no longer quite the one that other guests met."]}}, {"cell": 2, "solution_energy_eV": {"r²SCAN": -0.77, "PBEsol": -1.36, "RPBE": -0.71}, "barrier_eV": {"r²SCAN": 1.54, "PBEsol": 1.81, "RPBE": 1.43}, "top_over_the_element_eV": {"r²SCAN": 0.77, "PBEsol": 0.45, "RPBE": 0.72}, "end_over_start_eV": {"r²SCAN": -0.93, "PBEsol": -0.72, "RPBE": -0.89}, "log10_of_the_hop's_rate_per_s": {"100 °C": {"r²SCAN": -8.0, "PBEsol": -11.5, "RPBE": -6.4, "spread": 5.1}, "400 °C": {"r²SCAN": 1.6, "PBEsol": -0.4, "RPBE": 2.4, "spread": 2.8}}, "in_r²SCAN": {"start's_distance_from_the_void_Å": 0.1, "at_the_start": {"neighbours": {"C": {"count": 6, "shortest_Å": 2.19, "mean_Å": 2.35}, "Ta": {"count": 12, "shortest_Å": 2.77, "mean_Å": 3.11}}, "charge_e": 1.68, "volume_Å³": 11.1, "moment_μB": 0.0, "atoms_near": "C 1.40 1.62 0.47; C -0.10 0.23 -2.19; C -0.09 -0.66 2.21; C 0.24 -2.15 -0.92; C -2.12 -1.06 0.28; C -1.90 1.85 0.07; Ta -1.84 0.65 1.97; Ta -0.57 -2.51 1.01; Ta -1.59 -1.41 -1.79; Ta 1.32 1.83 -1.73; Ta 1.12 1.15 2.46; Ta 1.65 -1.12 -2.25; Ta -1.60 1.78 -2.10; Ta -0.24 3.16 0.43; Ta 3.23 0.31 0.28; Ta 1.80 -1.69 2.38; C 3.04 0.52 -1.81; Ta 2.11 -2.90 -0.23"}, "host_atoms_displaced_over_1_Å_at_the_start": {}, "rise_in_the_cell's_pressure_on_insertion_GPa": 1.78, "estimated_change_at_a_relaxed_volume_eV": {"solution_energy": -0.05, "barrier": -0.15}, "at_the_top": {"neighbours": {"C": {"count": 6, "shortest_Å": 2.29, "mean_Å": 2.47}, "Ta": {"count": 11, "shortest_Å": 2.87, "mean_Å": 3.18}}, "charge_e": 1.7, "volume_Å³": 13.0, "moment_μB": 0.0, "atoms_near": "C -0.94 -1.12 1.76; C 1.77 0.26 -1.49; C -0.93 1.68 1.33; C -0.47 -2.24 -1.20; C 1.63 0.11 2.00; C -0.94 -0.02 -2.54; Ta 2.85 -0.36 0.16; Ta 0.35 1.62 -2.36; Ta -0.34 0.53 2.92; Ta -2.68 0.36 1.27; Ta 0.87 -1.35 -2.59; Ta 1.04 -2.05 2.05; Ta -1.42 -2.70 0.62; Ta -1.35 2.92 -0.24; C -3.13 -1.42 -0.14; Ta -2.31 -1.54 -2.03; Ta 1.28 -3.22 -0.57; C 0.73 3.27 -1.15; C -3.08 1.74 -0.52"}, "moving_most_across_the_top": "C, 4.6 Å from the guest", "at_the_end": {"neighbours": {"C": {"count": 5, "shortest_Å": 2.12, "mean_Å": 2.29}, "Ta": {"count": 9, "shortest_Å": 2.88, "mean_Å": 3.04}}, "charge_e": 1.74, "volume_Å³": 11.8, "moment_μB": 0.0}, "jump_Å": 3.44, "neighbours_left_behind": 13, "other_atoms_that_moved_over_1_Å": ["C 1.4", "C 1.1"], "band": [[0.0, 0.0], [0.5, 1.13], [0.4, 1.39], [1.0, 1.56], [1.9, 0.74], [3.3, -0.05], [3.4, -0.95]], "other_bands'_tops_eV": ["2.40", "2.87", "3.54 (unfinished)", "7.13 (unfinished)"], "moved_with_spin": false, "rise_in_the_cell's_pressure_from_start_to_top_GPa": 1.69}}, {"cell": 2, "solution_energy_eV": {"r²SCAN": -1.7, "PBEsol": -2.07, "RPBE": -1.61}, "barrier_eV": {"r²SCAN": 1.84, "PBEsol": 1.66, "RPBE": 1.68}, "top_over_the_element_eV": {"r²SCAN": 0.14, "PBEsol": -0.42, "RPBE": 0.08}, "end_over_start_eV": {"r²SCAN": 1.66, "PBEsol": 1.44, "RPBE": 1.52}, "log10_of_the_hop's_rate_per_s": {"100 °C": {"r²SCAN": -12.0, "PBEsol": -9.5, "RPBE": -9.8, "spread": 2.5}, "400 °C": {"r²SCAN": -0.7, "PBEsol": 0.8, "RPBE": 0.5, "spread": 1.5}}, "in_r²SCAN": {"start's_distance_from_the_void_Å": 2.4, "at_the_start": {"neighbours": {"C": {"count": 5, "shortest_Å": 2.12, "mean_Å": 2.29}, "Ta": {"count": 9, "shortest_Å": 2.88, "mean_Å": 3.04}}, "charge_e": 1.74, "volume_Å³": 11.8, "moment_μB": 0.0, "atoms_near": "C -0.98 1.21 -1.44; C -2.04 -0.51 0.69; C 0.13 -1.73 -1.50; C 0.57 1.94 1.18; C 2.33 -0.68 0.38; Ta 1.28 -2.58 0.03; Ta -1.31 -0.58 -2.51; Ta 2.35 1.73 0.05; Ta 1.62 -0.45 2.49; Ta -1.29 -1.58 2.22; Ta -0.93 2.93 -0.20; Ta -2.97 0.92 -0.39; Ta 0.93 1.45 -2.72; Ta -0.74 1.46 2.78; C 0.69 -2.47 2.13; C 3.55 -0.29 -0.27"}, "host_atoms_displaced_over_1_Å_at_the_start": {"C": 2}, "rise_in_the_cell's_pressure_on_insertion_GPa": 2.93, "estimated_change_at_a_relaxed_volume_eV": {"solution_energy": -0.15, "barrier": 0.01}, "at_the_top": {"neighbours": {"C": {"count": 5, "shortest_Å": 2.19, "mean_Å": 2.43}, "Ta": {"count": 9, "shortest_Å": 2.81, "mean_Å": 3.17}}, "charge_e": 1.66, "volume_Å³": 13.8, "moment_μB": 0.0, "atoms_near": "C -1.48 0.97 1.29; C 1.07 -0.99 -1.82; C 1.20 -1.12 1.75; C 0.00 1.92 -1.53; C -1.38 -2.00 1.28; Ta 2.32 -1.56 -0.23; Ta -0.84 -0.45 2.68; Ta -0.29 0.30 -2.82; Ta -2.05 1.95 -0.56; Ta 2.31 0.67 1.85; Ta -3.10 -0.63 0.89; C 3.30 0.32 0.03; C 1.58 2.86 0.97; Ta 0.03 2.53 2.33; Ta 0.47 -3.12 1.53"}, "moving_most_across_the_top": "the guest", "at_the_end": {"neighbours": {"C": {"count": 4, "shortest_Å": 2.28, "mean_Å": 2.35}, "Ta": {"count": 9, "shortest_Å": 2.8, "mean_Å": 3.13}}, "charge_e": 1.64, "volume_Å³": 13.9, "moment_μB": 0.0}, "jump_Å": 2.07, "neighbours_left_behind": 7, "other_atoms_that_moved_over_1_Å": ["C 1.7", "C 1.2"], "band": [[0.0, 0.0], [0.0, 0.08], [0.0, 0.13], [0.1, 0.55], [0.2, 0.86], [0.3, 0.8], [0.3, 0.22], [0.7, 0.92], [1.4, 1.79], [1.8, 1.67], [2.1, 1.63]], "other_bands'_tops_eV": ["2.51", "2.51", "5.34 (unfinished)", "6.17 (unfinished)"], "moved_with_spin": false, "rise_in_the_cell's_pressure_from_start_to_top_GPa": -0.07}}, {"cell": 3, "doubts": ["Some of these results are doubtful; see the notes after them."], "solution_energy_eV": {"r²SCAN": -3.2, "PBEsol": -3.68, "RPBE": -2.89}, "barrier_eV": {"r²SCAN": 1.86, "PBEsol": 1.86, "RPBE": 1.75}, "top_over_the_element_eV": {"r²SCAN": -1.34, "PBEsol": -1.82, "RPBE": -1.14}, "end_over_start_eV": {"r²SCAN": -0.28, "PBEsol": -0.43, "RPBE": -0.43}, "log10_of_the_hop's_rate_per_s": {"100 °C": {"r²SCAN": -12.2, "PBEsol": -12.3, "RPBE": -10.7, "spread": 1.6}, "400 °C": {"r²SCAN": -0.7, "PBEsol": -0.8, "RPBE": 0.1, "spread": 0.9}}, "host_settled_by_eV": {"r²SCAN": 1.48}, "in_r²SCAN": {"start's_distance_from_the_void_Å": 0.3, "at_the_start": {"neighbours": {"C": {"count": 6, "shortest_Å": 2.35, "mean_Å": 2.46}, "Ta": {"count": 11, "shortest_Å": 3.02, "mean_Å": 3.33}}, "charge_e": 1.71, "volume_Å³": 14.3, "moment_μB": 0.0, "atoms_near": "C 2.15 0.61 -0.72; C -1.45 -0.69 1.73; C -0.57 0.38 2.27; C 1.43 -1.52 1.29; C -2.04 -0.09 -1.41; C -1.56 2.28 0.00; Ta -0.16 2.63 1.47; C -3.12 0.03 -0.43; Ta -2.70 0.94 1.44; Ta -0.30 -2.25 2.30; Ta -1.23 -1.94 -2.31; Ta 1.16 -3.04 -0.20; Ta 1.67 0.00 2.84; Ta 2.06 -0.60 -2.56; Ta 3.24 -0.92 0.42; Ta -1.11 0.92 -3.15; Ta 2.70 2.18 0.69; C 0.25 -0.69 -3.51; Ta 1.86 2.27 -2.06"}, "host_atoms_displaced_over_1_Å_at_the_start": {"C": 6, "Ta": 3}, "rise_in_the_cell's_pressure_on_insertion_GPa": -0.5, "estimated_change_at_a_relaxed_volume_eV": {"solution_energy": 0.01, "barrier": -0.04}, "at_the_top": {"neighbours": {"C": {"count": 7, "shortest_Å": 2.25, "mean_Å": 2.51}, "Ta": {"count": 9, "shortest_Å": 2.91, "mean_Å": 3.37}}, "charge_e": 1.76, "volume_Å³": 14.3, "moment_μB": 0.0, "atoms_near": "C -0.74 0.25 2.11; C -1.29 0.63 -1.78; C 0.17 1.39 1.85; C -2.23 0.78 -0.67; C 2.11 -0.72 1.15; C 0.01 -2.70 0.83; Ta -0.34 -1.19 -2.63; C -1.97 -1.86 -1.09; Ta 0.53 -1.47 2.48; Ta 1.89 -2.22 -0.39; Ta -1.99 1.83 1.24; C -0.96 3.15 -0.36; C 3.03 1.35 -1.06; Ta 2.34 0.88 2.55"}, "moving_most_across_the_top": "the guest", "at_the_end": {"neighbours": {"C": {"count": 6, "shortest_Å": 2.23, "mean_Å": 2.37}, "Ta": {"count": 10, "shortest_Å": 2.92, "mean_Å": 3.22}}, "charge_e": 1.84, "volume_Å³": 12.6, "moment_μB": 0.0}, "jump_Å": 2.92, "neighbours_left_behind": 11, "other_atoms_that_moved_over_1_Å": ["C 1.3"], "band": [[0.0, 0.0], [0.0, 0.17], [0.0, 0.42], [0.4, 1.15], [1.1, 1.86], [1.6, 1.48], [2.3, 1.1], [2.6, 0.59], [2.9, 0.38], [2.9, -0.17], [2.9, -0.44]], "other_bands'_tops_eV": ["2.03", "2.03", "8.61 (unfinished)"], "moved_with_spin": false, "rise_in_the_cell's_pressure_from_start_to_top_GPa": 1.19}, "notes_on_the_results": {"doubts": ["The host settled by 1.5 eV around this guest, so its cell is no longer quite the one that other guests met."]}}, {"cell": 3, "solution_energy_eV": {"r²SCAN": -0.61, "PBEsol": -0.93, "RPBE": -0.44}, "barrier_eV": {"r²SCAN": 3.13, "PBEsol": 2.95, "RPBE": 2.9}, "top_over_the_element_eV": {"r²SCAN": 2.52, "PBEsol": 2.03, "RPBE": 2.47}, "end_over_start_eV": {"r²SCAN": 3.03, "PBEsol": 2.92, "RPBE": 2.83}, "log10_of_the_hop's_rate_per_s": {"100 °C": {"r²SCAN": -29.4, "PBEsol": -27.0, "RPBE": -26.3, "spread": 3.1}, "400 °C": {"r²SCAN": -10.3, "PBEsol": -9.0, "RPBE": -8.6, "spread": 1.7}}, "in_r²SCAN": {"start's_distance_from_the_void_Å": 0.4, "at_the_start": {"neighbours": {"C": {"count": 5, "shortest_Å": 2.17, "mean_Å": 2.3}, "Ta": {"count": 9, "shortest_Å": 2.75, "mean_Å": 3.1}}, "charge_e": 1.42, "volume_Å³": 12.7, "moment_μB": 0.0, "atoms_near": "C 1.72 -0.99 -0.89; C -1.47 -0.48 -1.62; C -1.14 -1.73 -0.86; C 1.27 1.24 1.51; C 1.55 -0.03 -1.94; Ta 0.68 -2.67 0.07; Ta 0.06 2.75 0.51; Ta -0.56 0.63 2.77; Ta -2.67 1.15 -0.58; Ta 0.37 1.66 -2.47; Ta -2.17 -1.54 1.41; Ta 2.79 1.04 -0.49; C -1.83 2.06 1.29; C -1.28 2.80 -1.48; C 1.56 2.95 -0.98; Ta 2.24 -0.22 2.78; C 2.19 -2.27 1.69"}, "host_atoms_displaced_over_1_Å_at_the_start": {}, "rise_in_the_cell's_pressure_on_insertion_GPa": 2.02, "estimated_change_at_a_relaxed_volume_eV": {"solution_energy": -0.08, "barrier": -0.07}, "at_the_top": {"neighbours": {"C": {"count": 5, "shortest_Å": 2.17, "mean_Å": 2.41}, "Ta": {"count": 9, "shortest_Å": 2.78, "mean_Å": 3.18}}, "charge_e": 1.48, "volume_Å³": 13.6, "moment_μB": 0.0, "atoms_near": "C 0.05 0.48 -2.12; C 0.42 -0.95 -1.93; C -2.47 0.23 -0.26; C 0.13 -2.45 0.82; C -0.42 2.49 0.69; Ta -1.44 -1.34 1.96; Ta -1.46 1.96 -1.38; Ta 0.81 1.35 2.33; Ta 2.14 -1.83 -0.55; Ta -1.81 -1.05 -2.27; C -1.10 0.62 2.91; Ta 1.65 -1.86 2.16; C 2.97 -0.14 -1.41; C 2.56 1.98 1.06; Ta -2.18 1.99 1.80"}, "moving_most_across_the_top": "the guest", "at_the_end": {"neighbours": {"C": {"count": 6, "shortest_Å": 2.2, "mean_Å": 2.5}, "Ta": {"count": 9, "shortest_Å": 2.69, "mean_Å": 3.12}}, "charge_e": 1.45, "volume_Å³": 13.7, "moment_μB": 0.0}, "jump_Å": 1.97, "neighbours_left_behind": 8, "other_atoms_that_moved_over_1_Å": ["Ta 1.5", "C 1.2"], "band": [[0.0, 0.0], [0.1, 0.2], [0.1, 0.72], [0.2, 1.59], [0.2, 1.78], [0.8, 2.49], [1.6, 3.09], [2.0, 3.02]], "band's_warnings": ["neb_end_point"], "other_bands'_tops_eV": ["3.25", "3.29", "4.50 (unfinished)"], "moved_with_spin": false, "rise_in_the_cell's_pressure_from_start_to_top_GPa": 0.82}}], "run_times": ["a search for paths on the learned potential PET-MAD-S 1.6 (113 atoms): 4,164 s on 16 vCPUs (AMD EPYC).", "r²SCAN relaxations and elastic bands in our DFT code, for a guest in a void, 14 runs (113 atoms): 32 to 133 s each on one H100.", "searches for saddles and their ends with a learned potential, and not DFT, 7 runs (113 atoms): 34 to 102 s each on one shared H100.", "searches for lower electronic states, and single points in r²SCAN, PBEsol and RPBE, in our DFT code, 9 runs (112 to 113 atoms): 33 to 109 s each on one H100.", "a search for paths on the learned potential PET-MAD-S 1.6 (113 atoms): 2,267 s on 4 vCPUs (AMD EPYC).", "r²SCAN relaxation of an element's crystal in our DFT code (2 atoms): 15 s on 8 vCPUs (AMD EPYC).", "PBEsol relaxation of an element's crystal in our DFT code (2 atoms): 10 s on 8 vCPUs (AMD EPYC).", "RPBE relaxation of an element's crystal in our DFT code (2 atoms): 11 s on 8 vCPUs (AMD EPYC).", "searches for lower electronic states, and single points in r²SCAN, PBEsol and RPBE, in our DFT code, 2 runs (112 atoms): 33 to 38 s each on one H200."]}